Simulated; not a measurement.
{"step": "cyclo[CH(SiI3)CHCHCHCH]* → (Cp)* + SiI3*", "abbreviations": {"Cp": "cyclopentadienyl, C5H5"}, "face": "CoSi₂(111)", "about": "Part of a network of reactions for the thermal atomic layer deposition of CoSi2 on itself. The slab was cut from the crystal at rev-vdW-DF2's lattice (a = 5.349 Å), and is 10.7 Å thick, with its lowest 50% of atoms held and Si outermost. In rev-vdW-DF2 it had the lowest surface energy of 18 endings of 9 low-index faces that aren't polar, each in its smallest cell, at chemical potentials midway between those of the film's equilibria with its two neighbouring solids. In rev-vdW-DF2's tests of this slab with Cl, CO and an adatom, a finer k-mesh than the energies' moved an energy of adsorption by up to 0.02 eV (1.6%), a wider cell (where the site was the same) by 0.01 eV (1.2%), and more held layers by 0.09 eV (7.5%), where the percentages are of those energies' mean size.", "method": "Plane-wave PAW DFT in our DFT code. rev-vdW-DF2 made the structures and vibrations, from starts that learned potentials proposed, and r²SCAN+rVV10, optB88-vdW and RPBE are single points on those structures. optB88-vdW is close kin to rev-vdW-DF2, so their agreement shows little, and RPBE has no dispersion, so it binds large fragments too weakly. A star marks what is adsorbed. Each fragment is alone in its cell on a clean face, where a film that grows is crowded and rough. Energies are electronic, with no zero-point energy unless they say so. The slab is Co36Si72, with its lowest 54 atoms held, in a cell of 1.12 nm² by 30 Å, with a dipole correction. Its k-mesh is 2×2 shifted for structures and 3×3 shifted for energies, which are extrapolated from a Gaussian smearing of 0.2 eV. Each energy had a search for lower electronic states. rev-vdW-DF2's also tested for a magnet, and the other methods have spin only where it found one. Wavenumbers are with the slab held still, so by the reduced mass the stretch of a bond to one of its atoms is too low, by up to about half where that atom is much the lighter. Reactants and products are each at their lowest found, and apart, from runs that aren't among those timed here. For a metal complex that any cycle doses, a whole silane, H2, O2, O3 and N2O, that is only among the forms in which it lands from the gas. Free molecules and solids were relaxed in rev-vdW-DF2 too, in cells and meshes of their own, and each method has one cutoff for them and the slab. Atoms count as bonded within 1.22 times the sum of their covalent radii plus 0.1 Å, and hollows of different stacking aren't told apart.", "search": "The learned potential PET-MAD began 18 scans and 40 guesses with the bonds half made, and refined the lowest, which it also tried at 24 other places. Another learned potential climbed from 32 copies of the lowest tops. DFT tried 4 of the lowest paths, and a lower one may exist. Moves between sites and conformers are taken to be faster than the step. One calculator jumped between all these structures, which is the likely cause of any warning on its trajectory's energy.", "known_errors": ["Against 15 barriers of small molecules on Ru, Rh, Ir and NiAl, derived from measurements (three are those of functionals that match molecular beams, one of them RPBE), the mean absolute error was 0.41 eV (46% of the mean size) in rev-vdW-DF2, 0.50 (55%) in r²SCAN+rVV10, 0.35 (39%) in optB88-vdW and 0.16 (18%) in RPBE. On average rev-vdW-DF2 put the 7 from the gas 0.56 eV (77%) too low, the 5 splittings on the surface 0.29 eV (31%) too low and the 3 recombinations 0.28 eV (22%) too high. In rev-vdW-DF2, 29 differences between them of over 0.2 eV (0.87 on average) were 58% off, and 86% had the right sign. So rev-vdW-DF2 missed our pass mark (0.2 eV and 25%, with differences under 50% off and 85% right in sign). RPBE met it. Trends between faces are barely tested. No measured case had a halogen, a precursor or a large ligand, or was on Mo or a silicide.", "A random 162 steps were searched again on PET-MAD alone, about three times as hard and from another seed. In rev-vdW-DF2 its top was over 0.1 eV lower (about 14% of a typical barrier) in 24, and that much higher in 11. Only 10 of the lower ones were converged saddles that lead to the products, and those were at most 0.5 eV lower.", "As a test of the program alone, VASP made r²SCAN+rVV10 single points on the same structures for 1099 steps of smaller fragments without spin. Its barriers differed from our DFT code's by a mean 0.004 eV (0.6% of their mean size), and by at most 0.03."], "outcome": "The top is a saddle that was converged on DFT's forces, with a negative curvature along its mode. DFT relaxations from its two sides gave the structures before and after it. Those could stop at 0.05 eV/Å, so either may be a shelf and no true minimum.", "top_above_the_reactants_eV": {"rev-vdW-DF2": 1.01, "r²SCAN+rVV10": 1.2, "optB88-vdW": 1.05, "RPBE": 1.09, "range": "0.19 eV, 17% of their mean size (0.19 eV without RPBE)"}, "top_above_the_free_molecule_eV": {"rev-vdW-DF2": -0.13, "r²SCAN+rVV10": -0.12, "optB88-vdW": -0.17, "RPBE": 1.63, "range": "1.80 eV, 351% of their mean size (0.05 eV without RPBE)", "signs": "differ, but only by RPBE's"}, "reaction_energy_eV": {"rev-vdW-DF2": -0.79, "r²SCAN+rVV10": -0.98, "optB88-vdW": -0.54, "RPBE": -0.62, "range": "0.44 eV, 60% of their mean size (0.44 eV without RPBE)", "signs": "agree"}, "rates": {"about": "By transition-state theory, at kT/h over the highest in free energy of the top and the two sides, with no tunnelling, diffusion or count of equivalent paths. Where two fragments meet, a constant is per site, and is to be multiplied by both coverages. The adsorbate's atoms vibrate harmonically on a rigid slab, with imaginary modes and those under 50 cm⁻¹ raised to that, which understates the entropy of what is loosely bound.", "°C": [200, 300, 400], "forward": {"rev-vdW-DF2_zero_point_change_to_the_top_eV": -0.05, "rev-vdW-DF2_prefactor_over_the_top_at_300_°C_per_s": "8.1e+13", "log10_rate_constant_per_s": {"rev-vdW-DF2": [3.5, 5.4, 6.8], "r²SCAN+rVV10": [1.5, 3.8, 5.4], "optB88-vdW": [3.1, 5.1, 6.5], "RPBE": [2.7, 4.7, 6.2], "range": [2.0, 1.6, 1.4], "range_without_RPBE": [2.0, 1.6, 1.4]}}, "backward": {"rev-vdW-DF2_zero_point_change_to_the_top_eV": -0.01, "rev-vdW-DF2_prefactor_over_the_top_at_300_°C_per_s": "1.2e+13", "log10_rate_constant_per_s": {"rev-vdW-DF2": [-5.9, -2.6, -0.2], "r²SCAN+rVV10": [-10.0, -5.9, -3.1], "optB88-vdW": [-3.8, -0.8, 1.3], "RPBE": [-4.9, -1.8, 0.5], "range": [6.2, 5.1, 4.4], "range_without_RPBE": [6.2, 5.1, 4.4]}}, "from_the_gas": {"about": "Of an ideal gas that is trapped at every collision, and then either leaves or takes this step, on 15 sites a nm².", "collisions_per_site_and_s_at_10_Pa": [3700.0, 3400.0, 3100.0], "log10_chance_per_collision": {"rev-vdW-DF2": [-4.8, -4.8, -4.9], "r²SCAN+rVV10": [-4.9, -5.0, -5.0], "optB88-vdW": [-4.3, -4.5, -4.6], "RPBE": [-23.5, -20.3, -18.0], "range": [19.2, 15.8, 13.4], "range_without_RPBE": [0.6, 0.5, 0.4]}}}, "in_rev-vdW-DF2": {"apart": {"cyclo[CH(SiI3)CHCHCHCH]*": "C to 1 Si (×2)", "(Cp)*": "C to 1 Si; C to 1 Co and 1 Si (×2)", "SiI3*": "I to 1 Si (×3); Si to 1 Co and 3 Si"}, "along_the_path": {"before": {"eV_against_the_top_on_the_structures_mesh": -0.76, "parting_Si2–C5_Å": 1.91, "bonded": "C to 1 Si"}, "top": {"eV_against_the_top_on_the_structures_mesh": 0.0, "parting_Si2–C5_Å": 2.5, "bonded": "I to 1 Si; C to 1 Si"}, "after": {"eV_against_the_top_on_the_structures_mesh": -0.62, "parting_Si2–C5_Å": 4.72, "bonded": "I to 1 Si (×3); C to 1 Co and 1 Si (×2); C to 1 Si"}}, "at_the_top": {"bonds_to_the_slab_Å": {"I3–Si(s)": [2.76], "C7–Si(s)": [2.01]}, "own_bonds_Å": {"I1–Si2": 2.58, "Si2–I3": 2.76, "Si2–I4": 2.53, "C5–C7": 1.48, "C7–C9": 1.47, "C9–C11": 1.37, "C5–C13": 1.44, "C11–C13": 1.45}, "bader_charge_e": -0.77, "bader_charges_e": {"I1": -0.41, "Si2": 0.88, "I3": -0.32, "I4": -0.4, "C5": -0.16, "C7": -0.47, "C9": -0.04, "C11": -0.04, "C13": -0.12}, "work_function_eV": {"clean": 5.15, "with_it": 5.21}, "largest_move_of_a_slab_atom_Å": 0.21, "wavenumbers_cm-1": "160i 13 21 24 31 42 47 66 75 85 102 130 144 182 215 264 278 318 483 597 748 776 795 837 869 896 939 957 985 1025 1037 1087 1221 1261 1311 1357 1479 3039 3052 3094 3117 3135", "structure_Å": "I1 0.00 0.00 3.28; Si2 1.56 -1.93 3.96; I3 3.90 -1.12 2.74; I4 2.21 -1.43 6.35; C5 0.99 -3.28 1.94; H6 1.38 -2.35 1.54; C7 1.79 -4.53 2.03; H8 2.83 -4.49 2.37; C9 0.85 -5.52 2.55; H10 1.14 -6.53 2.85; C11 -0.42 -5.01 2.55; H12 -1.32 -5.54 2.84; C13 -0.39 -3.65 2.04; H14 -1.19 -2.92 2.18; Si(s) 3.65 -1.30 0.00; Si(s) 1.85 -4.64 0.02"}}, "notes": ["cyclo[CH(SiI3)CHCHCHCH]* is taken as it lands from the gas, with no full bond from its Si to the slab. A form with one may be much lower, and may be the one in which it lands on another face.", "In RPBE the reactant lies above the free molecule at this structure, so that method's rates here mean little."], "run_times": ["a search for a fragment's poses with the learned potential PET-MAD (122 atoms): 1,107 s on 16 vCPUs (AMD EPYC).", "a search for a step's saddles with the learned potential PET-MAD (122 atoms): 3,962 s on 16 vCPUs (AMD EPYC).", "rev-vdW-DF2 search for a saddle and its ends in our DFT code, with the learned potential PET-MAD choosing the steps, 2 runs (122 atoms): 886 to 2,001 s each on 16 vCPUs (AMD EPYC).", "rev-vdW-DF2 relaxation of a slab in our DFT code (108 atoms): 32 s on 16 vCPUs (AMD EPYC).", "rev-vdW-DF2 single point on a slab in our DFT code, with a search for lower electronic states, 3 runs (108 to 122 atoms): 27 to 471 s each on 16 vCPUs (AMD EPYC).", "r²SCAN+rVV10 single point on a slab in our DFT code, with a search for lower electronic states, 2 runs (108 to 122 atoms): 159 to 320 s each on 16 vCPUs (AMD EPYC).", "optB88-vdW single point on a slab in our DFT code, with a search for lower electronic states, 2 runs (108 to 122 atoms): 43 to 80 s each on 16 vCPUs (AMD EPYC).", "RPBE single point on a slab in our DFT code, with a search for lower electronic states, 2 runs (108 to 122 atoms): 38 to 96 s each on 16 vCPUs (AMD EPYC).", "searches for saddles and their ends with a learned potential, and not DFT (122 atoms): 33 s on one shared H100.", "rev-vdW-DF2 force constants of an adsorbate by finite differences in our DFT code, 3 runs (122 atoms): 620 to 803 s each on 16 vCPUs (AMD EPYC)."]}